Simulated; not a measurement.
{"material": "amorphous SiO₂/largely crystalline HfO₂ with an oxide layer of 75% Al and 25% Ba", "family": "dipole layers between amorphous silica and largely crystalline hafnia", "design": {"dopant": "Ba", "codopant": "Al", "share": 75}, "added_cations_1e14_per_cm2": {"Al": 5.44, "Ba": 1.81}, "method": "Learned potentials made this structure. NEP89 quenched the two films, and PET-MAD relaxed them, and then, with every mass set to 25 u, melted the middle of the stack at 5000 K, held it at 3200 K for 4.5 ps, cooled it to 1400 K in 9 ps and then to 100 K, and relaxed it. r²SCAN at 500 eV (PAW, Γ point, dipole correction) then relaxed it for up to 12 steps, towards 0.12 eV/Å. Atoms tagged 0 stayed where the potentials put them, and those tagged 2 moved as one body. The undoped stacks' and crystalline oxides' values were calculated beforehand in the DFT code, with the same PAW files. A threshold shift is the vacuum step of a blank, which is the same stack with a layer of HfO₂, less this stack's.", "check_against_measurements": "This method missed its check: for six elements, differences between mean shifts were 0.32 V off, where 0.25 was allowed and predicting no change gives 0.44. That supports a large change's direction, and not its size. The other quantities are unchecked. Measured with Al alone, in other stacks: +40 mV for each 10¹⁴/cm² (Suarez-Segovia et al., IEEE Electron Device Letters), and +0.12 V for 0.56 nm of its oxide (Zheng et al., IEEE Transactions on Electron Devices, 2022). No measured shift was compared for Ba.", "limits": "There is no silicon channel, gate metal or fixed charge, and the layer was put at the interface by hand. The potentials have no explicit long-range electrostatics. PET-MAD's energies favour large dipoles more than r²SCAN's do, so it probably exaggerates differences between layers. The slab's free faces can set its gap. The melt's height is fixed by an assumed volume for each oxide, which the added thickness mostly repeats.", "note": "This is one small glass. Its step scatters from glass to glass by 0.6 to 1.2 V, depending on the layer, so only the mean of many is a prediction. A state's shares are as the DFT code divides it among the atoms, and another division would give other shares.", "zero_of_the_shifts": "The blank only adds HfO₂ to HfO₂, which should shift nothing, yet its vacuum step lies 0.26 ± 0.05 V from that of the stack with no layer, for an unknown cause. So the zero of these shifts is unsure by about that much, and those from the blank were mostly more negative than the measured ones.", "threshold_shift_of_all_cells_V": {"mean": -0.43, "standard_error": 0.08, "cells": 127, "mean_from_the_stack_with_no_layer": -0.165}, "r2SCAN": {"vacuum_step_hafnia_less_silica_eV": 0.215, "slab_gap_eV": 4.148, "highest_filled_state_shares": {"O": 0.94, "Si": 0.0, "Hf": 0.04, "Al": 0.01, "Ba": 0.01}, "lowest_empty_state_shares": {"O": 0.64, "Si": 0.25, "Hf": 0.02, "Al": 0.03, "Ba": 0.06}, "threshold_shift_V": -0.669, "largest_force_left_eV_per_angstrom": 0.118, "dopants": {"Al": {"effective_coordination_number": 4.02, "oxygen_bond_angstrom": 1.784, "share_of_its_oxygens_on_Si": 0.55, "share_of_its_oxygens_on_Hf": 0.4}, "Ba": {"effective_coordination_number": 6.15, "oxygen_bond_angstrom": 2.83, "share_of_its_oxygens_on_Si": 0.58, "share_of_its_oxygens_on_Hf": 0.58}}, "Si_O_Si_bridges": 41, "oxygens_on_one_Si": 14, "O_O_bonds": 0}, "structure_from_the_learned_potentials": {"cell_angstrom": [10.5, 10.5, 29.0], "elements": "O O Si Si Si O O O Si O O Si O O Si O Si O Si Si O O O O O Si O Si O O O O Si O Si Si O O Si O O O O Si O O O O O O Si O O Si O O O O O O Si O Si O Si Si O O O Si Si O O O O O O O Hf O O Hf O Hf O Hf Hf O Hf O Hf Hf O O Hf O O O Hf O O O O O O Hf O O Hf O O Hf O O Hf O Hf O Hf O Hf Hf Hf O Hf O Hf O O O Hf O O O O O O O O O Hf O O Hf O Al Al O O Ba Al O O Al O O O O Al Al O O Ba", "tags": "1110001110011001101110100001111000000010001001111010111100111110101110002211112111212211122112112221222112211121111121111221221112121211221111121111111111111111111", "positions_angstrom": [[4.775, 0.415, 10.87], [10.283, 1.221, 9.414], [0.806, 6.877, 10.895], [5.177, 0.056, 6.916], [10.236, 8.836, 7.302], [8.065, 0.122, 8.615], [6.088, 2.529, 12.196], [4.496, 8.202, 9.766], [7.656, 9.217, 11.629], [1.141, 4.42, 7.696], [4.697, 5.555, 5.735], [2.044, 1.828, 11.673], [8.643, 2.381, 12.827], [2.021, 5.082, 5.331], [1.091, 3.98, 6.129], [1.814, 8.164, 10.957], [4.334, 6.65, 10.359], [6.965, 6.523, 6.879], [9.358, 10.394, 9.56], [5.809, 4.187, 9.603], [0.882, 6.14, 9.467], [5.476, 10.496, 8.479], [8.106, 6.616, 9.378], [4.266, 1.364, 6.517], [8.49, 2.088, 6.886], [3.159, 6.142, 5.861], [2.283, 10.496, 5.545], [5.25, 9.703, 9.863], [1.398, 6.55, 12.572], [3.537, 2.2, 12.243], [3.238, 5.604, 9.698], [9.384, 10.019, 6.506], [2.674, 8.983, 6.059], [4.204, 9.258, 6.637], [2.622, 1.268, 6.529], [8.585, 3.684, 6.542], [8.774, 4.814, 7.723], [2.877, 6.382, 7.448], [4.865, 1.997, 11.282], [6.706, 0.15, 6.31], [2.934, 7.616, 5.177], [1.292, 8.655, 6.891], [1.977, 0.453, 10.741], [8.154, 0.487, 7.037], [1.854, 2.555, 5.951], [9.787, 6.801, 11.353], [4.722, 3.024, 10.013], [3.948, 6.932, 11.943], [5.622, 5.644, 10.426], [9.471, 7.399, 7.109], [8.761, 7.472, 15.842], [7.084, 4.106, 5.952], [7.534, 7.6, 11.892], [1.401, 1.341, 9.48], [6.692, 9.311, 10.367], [9.048, 9.883, 11.052], [10.009, 3.853, 5.696], [5.543, 4.683, 8.099], [2.822, 8.748, 13.54], [7.853, 5.082, 11.876], [8.224, 6.41, 11.005], [8.282, 3.463, 17.513], [2.595, 7.744, 12.368], [2.164, 1.002, 8.089], [9.602, 3.405, 13.76], [2.068, 5.464, 8.512], [1.702, 2.753, 10.307], [7.238, 3.522, 9.927], [1.077, 1.808, 12.906], [8.352, 6.4, 7.741], [6.032, 5.204, 6.625], [10.206, 9.215, 8.882], [9.441, 3.343, 22.178], [1.935, 10.204, 21.559], [9.52, 1.974, 20.126], [5.026, 1.24, 17.002], [7.782, 0.086, 17.789], [0.614, 5.656, 15.287], [3.377, 8.604, 22.008], [7.354, 8.345, 15.868], [7.762, 7.071, 18.631], [8.903, 8.876, 18.485], [10.019, 8.688, 23.823], [6.0, 3.808, 20.893], [1.965, 1.609, 23.484], [3.146, 1.568, 21.821], [6.329, 10.24, 16.376], [5.096, 5.793, 20.967], [9.074, 1.693, 18.302], [4.194, 3.386, 21.974], [8.752, 1.425, 21.974], [1.269, 10.014, 19.658], [0.107, 8.271, 19.507], [6.876, 4.76, 22.719], [6.0, 10.48, 20.904], [2.625, 4.954, 19.896], [9.832, 7.038, 21.937], [7.278, 7.751, 23.749], [6.003, 6.624, 22.798], [5.048, 6.85, 18.311], [9.946, 10.179, 21.683], [1.57, 3.56, 21.685], [2.046, 8.656, 23.638], [6.905, 1.934, 21.133], [4.477, 9.255, 16.102], [0.692, 6.93, 23.398], [1.789, 6.82, 21.699], [1.992, 1.611, 19.969], [6.208, 7.556, 19.814], [0.62, 5.398, 17.808], [1.958, 5.035, 23.707], [3.73, 1.461, 18.438], [9.791, 8.184, 16.828], [9.685, 0.251, 14.412], [9.929, 4.309, 16.451], [2.577, 6.717, 18.145], [8.785, 5.248, 21.939], [5.3, 9.354, 19.049], [1.145, 3.501, 19.505], [3.142, 5.19, 16.117], [1.134, 6.53, 19.655], [3.089, 5.18, 21.999], [0.577, 3.392, 23.379], [7.677, 4.632, 20.117], [8.448, 8.547, 22.344], [9.961, 1.427, 23.666], [3.688, 8.435, 17.926], [10.431, 5.032, 20.264], [8.467, 5.932, 16.5], [7.445, 10.341, 22.342], [4.011, 5.046, 17.908], [9.982, 5.218, 23.719], [10.242, 0.019, 18.449], [5.462, 8.396, 21.561], [7.492, 6.91, 21.376], [5.487, 3.955, 18.954], [4.007, 6.771, 23.059], [4.373, 0.028, 22.246], [2.8, 8.447, 19.995], [0.195, 2.777, 17.776], [7.184, 5.054, 18.031], [7.649, 9.187, 20.172], [4.638, 1.401, 20.164], [0.753, 10.277, 23.272], [2.908, 3.2, 18.0], [8.151, 0.737, 13.813], [0.671, 1.083, 14.466], [0.053, 2.76, 14.996], [2.644, 10.257, 18.167], [3.824, 2.723, 15.087], [2.865, 9.347, 15.199], [7.273, 10.046, 12.903], [10.36, 4.491, 12.872], [1.779, 6.309, 16.49], [9.188, 7.134, 14.29], [2.18, 0.483, 15.147], [2.244, 8.058, 16.215], [6.935, 0.968, 15.054], [10.49, 6.048, 13.692], [7.568, 3.337, 11.645], [8.593, 4.191, 14.745], [5.734, 4.914, 16.648], [6.599, 6.001, 14.293]]}, "structure_after_r2SCAN": {"cell_angstrom": [10.5, 10.5, 29.0], "elements": "O O Si Si Si O O O Si O O Si O O Si O Si O Si Si O O O O O Si O Si O O O O Si O Si Si O O Si O O O O Si O O O O O O Si O O Si O O O O O O Si O Si O Si Si O O O Si Si O O O O O O O Hf O O Hf O Hf O Hf Hf O Hf O Hf Hf O O Hf O O O Hf O O O O O O Hf O O Hf O O Hf O O Hf O Hf O Hf O Hf Hf Hf O Hf O Hf O O O Hf O O O O O O O O O Hf O O Hf O Al Al O O Ba Al O O Al O O O O Al Al O O Ba", "tags": "1110001110011001101110100001111000000010001001111010111100111110101110002211112111212211122112112221222112211121111121111221221112121211221111121111111111111111111", "positions_angstrom": [[4.751, 0.391, 10.861], [10.283, 1.236, 9.369], [0.81, 6.965, 10.841], [5.177, 0.056, 6.916], [10.236, 8.836, 7.302], [8.065, 0.122, 8.615], [6.112, 2.507, 12.128], [4.533, 8.178, 9.715], [7.667, 9.254, 11.621], [1.141, 4.42, 7.696], [4.697, 5.555, 5.735], [2.041, 1.89, 11.64], [8.667, 2.476, 12.774], [2.021, 5.082, 5.331], [1.091, 3.98, 6.129], [1.846, 8.231, 10.846], [4.335, 6.637, 10.337], [6.965, 6.523, 6.879], [9.368, 10.41, 9.549], [5.8, 4.168, 9.597], [0.888, 6.175, 9.436], [5.476, 10.496, 8.479], [8.079, 6.648, 9.351], [4.266, 1.364, 6.517], [8.49, 2.088, 6.886], [3.159, 6.142, 5.861], [2.283, 10.496, 5.545], [5.255, 9.69, 9.857], [1.394, 6.667, 12.491], [3.54, 2.227, 12.197], [3.236, 5.583, 9.689], [9.384, 10.019, 6.506], [2.674, 8.983, 6.059], [4.204, 9.258, 6.637], [2.622, 1.268, 6.529], [8.585, 3.684, 6.542], [8.774, 4.814, 7.723], [2.877, 6.382, 7.448], [4.866, 1.979, 11.248], [6.706, 0.15, 6.31], [2.934, 7.616, 5.177], [1.292, 8.655, 6.891], [1.961, 0.496, 10.735], [8.154, 0.487, 7.037], [1.854, 2.555, 5.951], [9.786, 6.911, 11.28], [4.716, 2.994, 9.967], [3.937, 6.975, 11.898], [5.604, 5.612, 10.432], [9.471, 7.399, 7.109], [8.755, 7.645, 15.705], [7.084, 4.106, 5.952], [7.525, 7.637, 11.866], [1.396, 1.367, 9.468], [6.707, 9.338, 10.352], [9.063, 9.912, 11.042], [10.009, 3.853, 5.696], [5.543, 4.683, 8.099], [2.86, 8.884, 13.416], [7.879, 5.115, 11.798], [8.234, 6.463, 10.977], [8.342, 3.652, 17.408], [2.604, 7.844, 12.283], [2.164, 1.002, 8.089], [9.638, 3.524, 13.672], [2.068, 5.464, 8.512], [1.702, 2.791, 10.256], [7.236, 3.509, 9.886], [1.032, 1.912, 12.833], [8.352, 6.4, 7.741], [6.032, 5.204, 6.625], [10.206, 9.215, 8.882], [9.526, 3.53, 22.048], [2.02, 10.39, 21.429], [9.599, 2.15, 19.99], [5.053, 1.398, 16.894], [7.848, 0.267, 17.642], [0.65, 5.815, 15.176], [3.462, 8.791, 21.877], [7.336, 8.493, 15.714], [7.824, 7.262, 18.499], [8.975, 9.062, 18.358], [10.104, 8.874, 23.692], [6.082, 3.991, 20.781], [2.05, 1.795, 23.354], [3.231, 1.754, 21.691], [6.354, 10.398, 16.281], [5.171, 5.981, 20.849], [9.146, 1.865, 18.171], [4.28, 3.572, 21.843], [8.837, 1.611, 21.843], [1.329, 10.189, 19.541], [0.179, 8.452, 19.366], [6.961, 4.946, 22.588], [6.087, 10.664, 20.784], [2.695, 5.133, 19.754], [9.917, 7.224, 21.806], [7.363, 7.937, 23.619], [6.088, 6.81, 22.667], [5.112, 7.004, 18.189], [10.031, 10.365, 21.552], [1.655, 3.746, 21.554], [2.131, 8.842, 23.507], [6.985, 2.122, 21.007], [4.504, 9.422, 15.977], [0.777, 7.117, 23.267], [1.874, 7.006, 21.569], [2.066, 1.796, 19.842], [6.278, 7.734, 19.683], [0.665, 5.589, 17.686], [2.043, 5.221, 23.577], [3.767, 1.622, 18.334], [9.785, 8.392, 16.666], [9.689, 0.377, 14.376], [9.98, 4.484, 16.358], [2.638, 6.884, 18.02], [8.87, 5.434, 21.808], [5.375, 9.518, 18.887], [1.206, 3.68, 19.39], [3.182, 5.349, 15.996], [1.203, 6.711, 19.532], [3.174, 5.367, 21.868], [0.662, 3.579, 23.248], [7.745, 4.828, 19.98], [8.533, 8.733, 22.214], [10.046, 1.614, 23.536], [3.751, 8.595, 17.809], [10.509, 5.212, 20.144], [8.487, 6.11, 16.375], [7.53, 10.527, 22.212], [4.053, 5.21, 17.794], [10.067, 5.404, 23.588], [10.315, 0.208, 18.324], [5.547, 8.582, 21.43], [7.574, 7.109, 21.244], [5.54, 4.148, 18.853], [4.092, 6.957, 22.929], [4.458, 0.214, 22.115], [2.873, 8.62, 19.868], [0.258, 2.964, 17.654], [7.228, 5.227, 17.926], [7.713, 9.383, 20.029], [4.715, 1.573, 20.033], [0.838, 10.464, 23.142], [2.976, 3.36, 17.856], [8.164, 0.837, 13.757], [0.678, 1.206, 14.419], [0.073, 2.891, 14.92], [2.694, 10.416, 18.049], [3.912, 2.888, 15.029], [2.894, 9.496, 15.088], [7.286, 10.123, 12.865], [10.404, 4.599, 12.775], [1.819, 6.474, 16.371], [9.202, 7.281, 14.163], [2.206, 0.622, 15.046], [2.281, 8.203, 16.08], [6.923, 1.133, 14.946], [10.476, 6.161, 13.604], [7.575, 3.37, 11.603], [8.64, 4.355, 14.631], [5.773, 5.034, 16.526], [6.596, 6.1, 14.254]]}, "run_times": ["melt and quench of 2 cells with the learned potential PET-MAD, 64 runs (163 atoms): 2,420 to 5,878 s each on 4 vCPUs (AMD EPYC, Intel Xeon).", "r²SCAN relaxation, 127 runs (163 atoms): 106 to 1,000 s each on 16 vCPUs (AMD EPYC, Intel Xeon).", "HSE06 single point, 4 runs (163 atoms): 404 to 1,352 s each on 16 vCPUs (AMD EPYC, Intel Xeon)."]}